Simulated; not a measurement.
{"formula": "C24H12I4N2", "space_group": "P-1", "property": "relaxed structure and formation energy", "method": {"name": "r²SCAN+rVV10", "program": "dft", "known_error": "On molecular and organic crystals with hydrogen in our tests, none with a Hubbard U, it put 14 formation energies 0.1 eV per atom below their measured enthalpies, and made volumes 5% too small, on average. Its competing phases and elements may have used any of our builds. Put on one zero, their energies agreed within 0.13 meV per atom in nine of ten, but about one magnetic run in fifty ended in another state."}, "notes": ["The values with spin–orbit coupling rest on a further run, with no atom moved. All the others leave it out.", "The hull is built from a list of measured and predicted phases of these elements, in the same method. Most of those were relaxed by a learned potential and then loosely by DFT, which in a few left the potential's cell as it was.", "The formation energy leaves out zero-point energy, which matters with so much hydrogen.", "The cohesive energy is relative to free atoms, and not to free molecules.", "An organic compound can lie far above the hull and still keep, since its bonds change only over high barriers.", "The groups are judged by their atoms' distances, and leave out bonds to metals.", "A label such as C1 counts that element's sites, in the structure's order.", "The formation energy is relative to graphite, H₂ molecules, N₂ molecules and solid I₂.", "Our list of phases has no other structure of this formula, so none was compared.", "In a crystal of molecules, the gap in r²SCAN+rVV10 was typically 35 to 45% narrower than by G₀W₀ in our tests."], "structure": {"cell": {"a": 6.74, "b": 9.063, "c": 10.063, "alpha": 97.2, "beta": 106.11, "gamma": 93.8}, "sites": [["C", "2i", 0.0383, 0.0665, 0.4899], ["C", "2i", 0.1039, 0.1882, 0.4706], ["C", "2i", 0.1545, 0.3604, 0.3126], ["C", "2i", 0.1667, 0.3303, 0.4461], ["C", "2i", 0.2132, 0.5058, 0.2932], ["C", "2i", 0.2128, 0.5424, 0.1606], ["C", "2i", 0.2403, 0.4502, 0.5594], ["C", "2i", 0.2726, 0.6861, 0.1471], ["C", "2i", 0.2792, 0.6194, 0.4128], ["C", "2i", 0.3339, 0.7988, 0.2653], ["C", "2i", 0.3371, 0.7664, 0.3957], ["C", "2i", 0.4587, 0.0612, 0.0193], ["H", "2i", 0.1004, 0.2722, 0.2235], ["H", "2i", 0.1672, 0.4544, 0.071], ["H", "2i", 0.2546, 0.4285, 0.6654], ["H", "2i", 0.2736, 0.7139, 0.0456], ["H", "2i", 0.381, 0.9118, 0.2529], ["H", "2i", 0.3856, 0.8519, 0.4871], ["N", "2i", 0.2915, 0.5873, 0.5436], ["I", "2i", 0.1814, 0.1234, 0.8915], ["I", "2i", 0.4208, 0.7913, 0.7889]], "relaxed_in": "r²SCAN+rVV10", "before_relaxation": {"source": "a measured one from the Crystallography Open Database", "space_group": "P-1", "cell": {"a": 7.136, "b": 8.926, "c": 10.231, "alpha": 95.7, "beta": 108.63, "gamma": 91.81}, "sites": [["C", "2i", 0.0374, 0.0681, 0.4895], ["C", "2i", 0.1002, 0.1863, 0.4702], ["C", "2i", 0.1588, 0.3623, 0.3163], ["C", "2i", 0.1662, 0.3308, 0.4459], ["C", "2i", 0.2183, 0.5088, 0.2974], ["C", "2i", 0.2209, 0.5476, 0.1673], ["C", "2i", 0.2346, 0.4485, 0.5578], ["C", "2i", 0.2798, 0.6903, 0.1546], ["C", "2i", 0.2806, 0.6186, 0.4148], ["C", "2i", 0.3373, 0.8, 0.2695], ["C", "2i", 0.3393, 0.7662, 0.3977], ["C", "2i", 0.4588, 0.0601, 0.0186], ["H", "2i", 0.1148, 0.2877, 0.2411], ["H", "2i", 0.1821, 0.4752, 0.0901], ["H", "2i", 0.2411, 0.4264, 0.646], ["H", "2i", 0.2818, 0.7149, 0.0689], ["H", "2i", 0.3748, 0.8976, 0.2589], ["H", "2i", 0.3793, 0.8404, 0.4735], ["N", "2i", 0.2888, 0.5858, 0.544], ["I", "2i", 0.1827, 0.1229, 0.894], ["I", "2i", 0.4191, 0.7936, 0.7951]]}}, "values": {"formation_energy_eV_per_atom": 0.212, "energy_above_hull_meV_per_atom": 388, "cohesive_energy_eV_per_atom": 5.23, "band_gap_eV": 2.07, "gap_is_direct": false, "least_direct_gap_eV": 2.19, "density_g_per_cm3": 2.38, "volume_Å3_per_atom": 13.87, "magnetic_order": "none", "formation_energy_with_spin_orbit_eV_per_atom": 0.213, "band_gap_with_spin_orbit_eV": 2.05, "least_direct_gap_with_spin_orbit_eV": 2.16, "covalent_groups_of_non_metals_per_formula_unit": {"C22H12N2": 1, "C2I4": 1}, "dimensions_of_bonding": 0, "is_polar": false, "nearest_neighbours_Å": {"C–H": 1.08, "C–C": 1.22, "C–N": 1.31, "C–I": 2.11}, "neighbours": {"C1": "2 C at 1.22 and 1.34 Å (179° apart)", "C2": "2 C at 1.22 and 1.40 Å (176° apart)", "C3, C6, C8, C10 and C11": "1 H at 1.08 to 1.09 Å and 2 C at 1.37 to 1.41 Å (C–C–C 120 to 121°)", "C4 and C5": "3 C at 1.39 to 1.43 Å", "C7": "1 H at 1.09 Å, 1 N at 1.31 Å and 1 C at 1.43 Å (N–C–C 124°)", "C9": "1 N at 1.36 Å and 2 C at 1.41 and 1.43 Å", "C12": "1 C at 1.34 Å and 2 I at 2.11 and 2.12 Å", "H1, H2, H3, H4, H5 and H6": "1 C at 1.08 to 1.09 Å", "N": "2 C at 1.31 and 1.36 Å (119° apart)", "I1 and I2": "1 C at 2.11 to 2.12 Å"}, "lowest_mixture_of_other_formulas": [{"formula": "C", "share_of_atoms": 0.548}, {"formula": "NH4I3", "space_group": "Pnma", "share_of_atoms": 0.191, "formation_energy_eV_per_atom": -0.387, "structure_is_from": "the Materials Project"}, {"formula": "NH4I", "space_group": "P4/nmm", "share_of_atoms": 0.143, "formation_energy_eV_per_atom": -0.499, "structure_is_from": "the Materials Project"}, {"formula": "CH4", "space_group": "I-43m", "share_of_atoms": 0.119, "formation_energy_eV_per_atom": -0.258, "structure_is_from": "the Materials Project"}], "energy_above_that_mixture_meV_per_atom": 388}, "measured": ["Measured at an unlisted temperature: a = 7.136 Å, b = 8.926 Å, c = 10.231 Å, α = 95.70°, β = 108.63° and γ = 91.81° (Crihfield et al., Crystal Growth & Design, 2003; COD 4505682). The relaxed volume is 5.0% smaller. In the measured cell, the relaxed fractional coordinates put every atom but H within 0.09 Å of its measured place, and every H within 0.25 Å. A measured place of H is often rough, above all where it was found with X-rays, which hardly see H and put it too near the atom that it is bonded to.", "Measured: volume 14.60 Å³/atom (293 K, diffraction).", "Measured: volume 13.93 Å³/atom (293 K, diffraction)."], "notes_on_the_results": {"notes": ["DFT reaches this structure both by itself and after a learned potential has taken the relaxation's first steps. No distortion of lower symmetry was looked for, except any that an order of spins or orbitals brings, so the crystal may be unstable against one.", "The strongest bonds, judged by their lengths, form separate C₂₂H₁₂N₂ and C₂I₄ groups, and the shortest contact between those is H–H at 2.56 Å. That joins two of one kind of part, and not parts of different kinds. Between atoms other than H it is N–I at 2.78 Å.", "No moments survive from a start with parallel spins.", "The band gap is indirect, from the zone-boundary point k = (0, 0, 0.5) to the zone-boundary point k = (0.5, 0, −0.5). The least direct gap lies at the zone-boundary point k = (0.5, 0, −0.5). Here k is in the reciprocal axes of the conventional cell."]}, "run_times": {"relaxation_and_ground_state": ["The learned potential PET-MAD, first guess at the structure, which DFT may not use (42 atoms): 21 s on 4 vCPUs (AMD EPYC).", "r²SCAN+rVV10 single point, 3 runs (42 atoms): from 6 s (12 k-points) to 18 s (16 k-points, spin-polarised) on 16 vCPUs (Intel Xeon), summing to 42 s.", "r²SCAN+rVV10 relaxation, 6 runs (42 atoms): from 8 s (12 k-points, 2 steps) to 52 s (72 k-points, 2 steps) on 16 vCPUs (Intel Xeon), summing to 2.9 min.", "r²SCAN+rVV10 single point with band energies, 3 runs (42 atoms, 20 k-points): from 17 s (bands at 15 k-points) to 37 s (bands at 78 k-points) on 16 vCPUs (Intel Xeon), summing to 88 s.", "r²SCAN+rVV10+SOC single point with band energies (42 atoms, 12 k-points, bands at 12 k-points): 38 s on 16 vCPUs (Intel Xeon).", "Together these used 92 vCPU-minutes."]}}